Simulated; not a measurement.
{"formula": "Pb2VO2F5", "space_group": "P-1", "property": "lattice thermal conductivity", "of": {"temperature_K": 600}, "method": {"name": "the phonons' Boltzmann equation by relaxation times, with three-phonon and isotope scattering, and wave-like tunnelling between branches, on forces from r²SCAN", "program": "The DFT code and phono3py 4.13, with our own scripts for the force constants", "known_error": "In our tests near 300 K, some in PBEsol, crystals that were too anharmonic for this method or had imaginary modes came out at 0.3 to 4 times the measured value."}, "notes": ["An element's sites are numbered in the order in which the structure lists them.", "Wavevectors q are in the reciprocal axes of the conventional cell.", "The vibrations are calculated without spin–orbit coupling, which can shift them with such heavy atoms.", "The remaining notes are on the crystal's structure and ground state.", "In our tests on thirteen oxides of pentavalent V, the gap in r²SCAN was from 13% narrower than the measured one to 30% wider, and more often wider."], "caution": "Some of these results are doubtful; see the notes after them.", "values": {"conductivity_W_per_m_K": null}, "structure": {"cell": {"a": 5.738, "b": 7.319, "c": 8.232, "alpha": 100.53, "beta": 109.45, "gamma": 109.98}, "sites": [["Pb", "2i", 0.0133, 0.241, 0.3899], ["Pb", "2i", 0.2976, 0.7892, 0.2382], ["V", "2i", 0.3907, 0.3091, 0.0929], ["O", "2i", 0.0855, 0.2336, 0.0904], ["O", "2i", 0.4697, 0.8236, 0.8021], ["F", "2i", 0.1405, 0.5981, 0.4105], ["F", "2i", 0.2678, 0.015, 0.4959], ["F", "2i", 0.2715, 0.149, 0.851], ["F", "2i", 0.2863, 0.5225, 0.9563], ["F", "2i", 0.452, 0.4489, 0.703]], "relaxed_in": "r²SCAN", "starting_structure": "a measured one from the Crystallography Open Database"}, "ground_state": {"method": "r²SCAN", "program": "dft", "energy_above_hull_meV_per_atom": 0, "magnetic_order": "none"}, "notes_on_the_results": {"notes": ["The conductivity isn't settled, since the fitted force constants give imaginary phonons, among them one of 8i cm⁻¹ at q = (1/6, −1/12, 1/6) (in the Brillouin zone of P-1), with 65% of its kinetic energy on Pb (33% on Pb2 and 32% on Pb1) and 18% on F, which may be the fit's error or a real instability.", "With the imaginary modes simply left out, phono3py gives 0.83 W/(m K) at 600 K, as a mean over directions, with principal values from 0.70 to 0.91. That is by relaxation times and tunnelling, and without four-phonon scattering. It may be far off, and counts as no value. In our test in DFT, five real crystals with modes of up to 110i cm⁻¹ came out at 0.3 to 1.9 times their measured conductivities.", "A separate calculation of its harmonic spectrum, by frozen waves, found no imaginary mode at its own wavevectors."]}, "run_times": {"this_property": ["Drawing of randomly displaced supercells: 3 s on 4 vCPUs (Intel Xeon).", "r²SCAN single point, 136 runs: from 5 s (60 atoms, 6 k-points) to 67 s (100 atoms, 2×2×2 k-mesh) on 16 vCPUs, summing to 40 min.", "r²SCAN single point, 10 runs (60 atoms): from 15 s (3 k-points) to 29 s (4 k-points) on 4 vCPUs (Intel Xeon), summing to 4.2 min.", "r²SCAN DFPT permittivity and Born charges with their ground state (20 atoms, 60 k-points, further k-points of its own for the field's response): 16 s on 16 vCPUs (AMD EPYC).", "phono3py, harmonic phonons, after a fit of force constants to given forces (20 atoms, 315 q-points): 8.4 min on 16 vCPUs (Intel Xeon).", "phono3py, phonon Boltzmann transport by relaxation times with three-phonon scattering, after a fit of force constants to given forces (20 atoms, 315 q-points): 15 min on 16 vCPUs (AMD EPYC).", "Together these used 17 vCPU-hours."]}}